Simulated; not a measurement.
{"guest": "Rh", "face": "ZrSi₂(021)", "about": "Rh in place of Si, from the face inwards. That bears on whether it gathers at the face of a growing film of ZrSi2, or is buried in it. The face was cut from the crystal with a = 3.70, b = 14.79, c = 3.67 Å, with Si outermost.", "method": "Plane-wave PAW DFT in VASP 6.6.1, with its usual datasets at 450 eV. rev-vdW-DF2 made the structures, from the proposals of the learned potential PET-MAD. RPBE, BEEF-vdW and r²SCAN+rVV10 are single points on those, with all lengths scaled to each one's own lattice. The face is an ideal one, in a small cell with no other defect, and energies are electronic unless they say otherwise. The slab is Zr16Si32, 12.2 Å thick with its lowest 16 atoms held, in a cell of 0.61 nm² by 25.7 Å. Its k-mesh is 3×3 for structures and 4×5 shifted for energies, which are extrapolated from a Gaussian smearing of 0.2 eV, and have a dipole correction. The slab's runs have no spin, and each state was tested for a magnet from one start in rev-vdW-DF2. Against rev-vdW-DF2's, lengths are +0.7% in RPBE, +0.0% in BEEF-vdW, -0.2% in r²SCAN+rVV10. The guest is counted from solid Rh, and the atom that it replaces from solid Si, which needn't be in equilibrium with this compound.", "search": "One Si atom was replaced in each of 4 of its planes, which belong to 2 unlike sublattices. Energies are compared within each. At each site, PET-MAD relaxed 32 starts up to 1.5 Å off the site, and DFT the lowest one or two that stayed within 2.4 Å of it and left the other atoms on theirs. Any structure in which whole planes of the film had slid was set aside, even if lower, since these values are for the unfaulted film. The guest may be lower between the atoms, on top of the face, or where a neighbour has filled the site, none of which is sought here, and nor is any barrier.", "known_errors": ["Our check against measurements, mostly quoted ones, had only lone atoms in pure metals, with no halogen and only two on a lattice site. It added the interstitials' zero-point energies. For the deepest H's energy against the enthalpy of solution in the bulk, in 14 cases (H), rev-vdW-DF2 was off by a mean 0.11 eV (24% of their mean size), and by 21% in the changes between them, which met our mark. The first figure is 42% in RPBE, 52% in BEEF-vdW and 23% in r²SCAN+rVV10. For the face's state against the deepest, beside the enthalpy of segregation, in 15 cases (C, S, Si and H), rev-vdW-DF2 was off by a mean 0.29 eV (23% of their mean size), and by 56% in the changes between them, which missed our mark. The first figure is 25% in RPBE, 25% in BEEF-vdW and 30% in r²SCAN+rVV10. Those on a lattice site were off by 0.70 eV (50%) and 0.75 eV (79%), against measurements that we had marked beforehand as weak.", "In random samples, the differences between a case's states and tops moved by a mean 0.01 eV (1% of their mean size) and at most 0.10 eV, in 174 cases, with two more k-points each way in rev-vdW-DF2. Lone atoms' formation energies then moved by a mean 0.01 eV (1% of their mean size) and at most 0.14 eV, in 171 cases. The Bader charges' grid wasn't tested.", "Our DFT code, a second code with its own datasets, differed on the energies between states and tops by a mean 0.02 eV (1% of their mean size) and at most 0.14 eV, in 122 cases, and in r²SCAN+rVV10 by a mean 0.02 eV (1% of their mean size) and at most 0.15 eV, in 122 cases. It didn't repeat the formation energies.", "On lattice sites, a larger slab moved those differences in rev-vdW-DF2 by a mean 0.11 eV (13% of their mean size) and at most 0.53 eV, in 18 cases, and the formation energies by a mean 0.09 eV (5% of their mean size) and at most 0.59 eV, in 20 cases.", "Between the atoms, a larger slab moved those differences in rev-vdW-DF2 by a mean 0.08 eV (4% of their mean size) and at most 0.37 eV, in 9 cases, and the formation energies by a mean 0.05 eV (4% of their mean size) and at most 0.20 eV, in 9 cases.", "With three times the starts, on the same potential, 1 of 119 states and 1 of 15 tops were new or over 0.05 eV lower."], "sites": [{"site_under_the_outermost_atoms_Å": 0.0, "sublattice": "A", "the_guest_lies": "in the site", "formation_energy_eV": {"rev-vdW-DF2": 0.6, "RPBE": 0.34, "BEEF-vdW": 0.31, "r²SCAN+rVV10": 0.61, "range": "0.30 eV, 65% of their mean size", "signs": "agree"}, "energy_over_that_at_5.6_Å_eV": {"rev-vdW-DF2": -0.43, "RPBE": -0.55, "BEEF-vdW": -0.65, "r²SCAN+rVV10": -0.41, "range": "0.24 eV, 47% of their mean size", "signs": "agree"}, "in_rev-vdW-DF2": {"move_off_the_site_Å": 0.09, "height_over_the_clean_face's_outermost_atoms_Å": 0.03, "nearest_neighbours_Å": {"Si": [2.33], "Zr": [2.82, 2.83, 2.84, 2.85]}, "bader_charge_e": -1.04, "largest_move_of_a_film_atom_Å": 0.06, "it_and_its_neighbours_Å": "Rh 0.00 0.00 0.03; Si -0.27 -0.08 -2.28; Zr 1.23 2.16 -1.30; Zr -2.22 1.36 -1.08; Zr 2.04 -1.47 -1.30; Zr -1.41 -2.21 -1.09"}}, {"site_under_the_outermost_atoms_Å": 0.4, "sublattice": "B", "the_guest_lies": "beside or over the vacancy, rather than in it", "formation_energy_eV": {"rev-vdW-DF2": -0.99, "RPBE": -1.27, "BEEF-vdW": -1.08, "r²SCAN+rVV10": -1.37, "range": "0.38 eV, 32% of their mean size", "signs": "agree"}, "energy_over_that_at_5.3_Å_eV": {"rev-vdW-DF2": -1.53, "RPBE": -1.5, "BEEF-vdW": -1.53, "r²SCAN+rVV10": -1.64, "range": "0.14 eV, 9% of their mean size", "signs": "agree"}, "in_rev-vdW-DF2": {"move_off_the_site_Å": 1.82, "height_over_the_clean_face's_outermost_atoms_Å": -2.23, "nearest_neighbours_Å": {"Si": [2.27, 2.27, 2.29, 2.32], "Zr": [2.92, 2.98, 2.98, 3.04, 3.04]}, "bader_charge_e": -1.78, "largest_move_of_a_film_atom_Å": 0.32, "it_and_its_neighbours_Å": "Rh 0.00 0.00 -2.23; Si 1.18 -1.87 -1.71; Si 0.26 2.19 -1.71; Si -1.97 -0.45 -3.32; Si 1.65 0.37 -3.82; Zr 2.63 0.60 -1.09; Zr -2.46 1.37 -1.28; Zr -1.64 -2.29 -1.25; Zr 0.07 -1.88 -4.62; Zr -0.75 1.73 -4.61"}}, {"site_under_the_outermost_atoms_Å": 5.3, "sublattice": "B", "the_guest_lies": "beside or over the vacancy, rather than in it", "formation_energy_eV": {"rev-vdW-DF2": 0.54, "RPBE": 0.24, "BEEF-vdW": 0.46, "r²SCAN+rVV10": 0.27, "range": "0.30 eV, 79% of their mean size", "signs": "agree"}, "in_rev-vdW-DF2": {"move_off_the_site_Å": 1.93, "height_over_the_clean_face's_outermost_atoms_Å": -3.37, "nearest_neighbours_Å": {"Si": [2.26, 2.26, 2.33, 2.4], "Zr": [2.89, 2.96, 2.96, 2.99, 2.99]}, "bader_charge_e": -1.67, "largest_move_of_a_film_atom_Å": 0.32, "it_and_its_neighbours_Å": "Rh 0.00 0.00 -3.37; Si -0.25 -2.21 -3.76; Si -1.17 1.90 -3.77; Si 2.01 0.46 -2.28; Si -1.67 -0.37 -1.69; Zr -2.56 -0.58 -4.57; Zr 2.43 -1.38 -4.34; Zr 1.61 2.28 -4.35; Zr 0.78 -1.70 -1.04; Zr -0.03 1.87 -1.03"}}, {"site_under_the_outermost_atoms_Å": 5.6, "sublattice": "A", "the_guest_lies": "in the site", "formation_energy_eV": {"rev-vdW-DF2": 1.03, "RPBE": 0.89, "BEEF-vdW": 0.95, "r²SCAN+rVV10": 1.02, "range": "0.14 eV, 14% of their mean size", "signs": "agree"}, "in_rev-vdW-DF2": {"move_off_the_site_Å": 0.17, "height_over_the_clean_face's_outermost_atoms_Å": -5.64, "nearest_neighbours_Å": {"Si": [2.4, 2.4], "Zr": [2.75, 2.76, 2.76, 2.76, 3.03, 3.03]}, "bader_charge_e": -1.24, "largest_move_of_a_film_atom_Å": 0.24, "it_and_its_neighbours_Å": "Rh 0.00 0.00 -5.64; Si 2.14 0.47 -6.61; Si 0.57 0.13 -3.32; Zr -0.15 1.90 -7.63; Zr -1.83 1.53 -4.25; Zr 0.67 -1.79 -7.63; Zr -1.01 -2.16 -4.25; Zr 1.70 2.28 -4.60; Zr 2.51 -1.34 -4.59"}}], "run_times": ["rev-vdW-DF2 single points on a crystal at several volumes in VASP, 3 runs (1 to 6 atoms): 361 to 877 s each on 16 vCPUs (AMD EPYC).", "RPBE single points on a crystal at several volumes in VASP, 3 runs (1 to 6 atoms): 23 to 248 s each on 16 vCPUs (AMD EPYC, Intel Xeon).", "BEEF-vdW single points on a crystal at several volumes in VASP, 3 runs (1 to 6 atoms): 242 to 932 s each on 16 vCPUs (AMD EPYC, Intel Xeon).", "r²SCAN+rVV10 single points on a crystal at several volumes in VASP, 3 runs (1 to 6 atoms): 82 to 2,069 s each on 16 vCPUs (AMD EPYC).", "a search with the learned potential PET-MAD, 5 runs (48 atoms): 28 to 49 s each on 16 vCPUs (AMD EPYC, Intel Xeon).", "rev-vdW-DF2 relaxation of a slab in VASP, with the learned potential PET-MAD choosing the steps, 7 runs (48 atoms): 374 to 643 s each on 16 vCPUs (AMD EPYC).", "rev-vdW-DF2 single point on a slab in VASP, with Bader's charges by critic2, 6 runs (48 atoms): 431 to 595 s each on 16 vCPUs (AMD EPYC, Intel Xeon).", "RPBE, BEEF-vdW and r²SCAN+rVV10 single points on a slab in VASP, 5 runs (48 atoms): 1,279 to 2,441 s each on 16 vCPUs (AMD EPYC, Intel Xeon).", "rev-vdW-DF2 test for spin in VASP, 5 runs (48 atoms): 939 to 1,288 s each on 16 vCPUs (AMD EPYC, Intel Xeon)."]}